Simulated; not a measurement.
{"series": "Ions by the loss of I from SiFₙI, in the gas", "what_changes": "the number of F ligands, n", "about": "These values are gathered from the members' own records, and the series may have further members that aren't given here. A pair of members is compared in the methods that have both. The methods disagree on it if two put it in opposite orders, each by more than any stated margin, and it's otherwise too close to tell if one is within that margin. Signs are counted likewise. A percentage is null where the mean size is within the margin. Agreement between methods doesn't show that they're right.", "quantities": [{"quantity": "the threshold at 0 K of dissociative attachment, with the electron on what is lost, in eV", "methods_and_checks": ["A threshold is the least energy that an electron has to bring for the parts at rest, with no barrier or resonance calculated, and a negative one means that the step gives out energy. Single points in PySCF, in a triple-zeta basis with diffuse functions (quadruple zeta for CCSD(T)), on ωB97X-D3(BJ) structures, with a shared spin–orbit shift and, unless the value is vertical, zero-point energy. A member may never have been made. Each ion has the lowest form that any start reached. Other isomers weren't searched for, and may lie lower. Thresholds of attachment aren't checked against measurements."], "members": [{"member": "e⁻ + SiI → Si + I⁻", "ωB97M-V": 0.06, "PBE0-D3(BJ)": 0.17, "r²SCAN-D4": 0.13, "B2GP-PLYP-D3(BJ)": 0.11, "CCSD(T)": 0.01}, {"member": "e⁻ + SiFI → SiF + I⁻", "ωB97M-V": 0.15, "PBE0-D3(BJ)": 0.15, "r²SCAN-D4": 0.13, "B2GP-PLYP-D3(BJ)": 0.15, "CCSD(T)": 0.08}, {"member": "e⁻ + SiF2I → SiF2 + I⁻", "ωB97M-V": -2.01, "PBE0-D3(BJ)": -1.58, "r²SCAN-D4": -1.48, "B2GP-PLYP-D3(BJ)": -1.72, "CCSD(T)": -1.88}, {"member": "e⁻ + SiF3I → SiF3 + I⁻", "ωB97M-V": 0.46, "PBE0-D3(BJ)": 0.37, "r²SCAN-D4": 0.3, "B2GP-PLYP-D3(BJ)": 0.43, "CCSD(T)": 0.42}], "agreement": {"margin": 0.05, "all methods": {"on_each_member's_sign": {"agree": 3, "disagree": 0, "too_close_to_tell": 1}, "on_each_pair's_order": {"agree": 5, "disagree": 0, "too_close_to_tell": 1}}, "PBE0-D3(BJ) against ωB97M-V": {"on_each_member's_sign": {"agree": 4, "disagree": 0}, "on_each_pair's_order": {"agree": 5, "disagree": 0, "too_close_to_tell": 1}, "mean_difference": 0.112, "mean_absolute_difference_as_percent_of_the_mean_size": 23.5, "mean_absolute_difference_in_changes_between_members_as_percent_of_their_mean_size": 22.3}, "r²SCAN-D4 against ωB97M-V": {"on_each_member's_sign": {"agree": 4, "disagree": 0}, "on_each_pair's_order": {"agree": 5, "disagree": 0, "too_close_to_tell": 1}, "mean_difference": 0.105, "mean_absolute_difference_as_percent_of_the_mean_size": 29.1, "mean_absolute_difference_in_changes_between_members_as_percent_of_their_mean_size": 28.8}, "B2GP-PLYP-D3(BJ) against ωB97M-V": {"on_each_member's_sign": {"agree": 4, "disagree": 0}, "on_each_pair's_order": {"agree": 5, "disagree": 0, "too_close_to_tell": 1}, "mean_difference": 0.0775, "mean_absolute_difference_as_percent_of_the_mean_size": 13.8, "mean_absolute_difference_in_changes_between_members_as_percent_of_their_mean_size": 13.5}, "CCSD(T) against ωB97M-V": {"on_each_member's_sign": {"agree": 3, "disagree": 0, "too_close_to_tell": 1}, "on_each_pair's_order": {"agree": 6, "disagree": 0}, "mean_difference": -0.0075, "mean_absolute_difference_as_percent_of_the_mean_size": 10.8, "mean_absolute_difference_in_changes_between_members_as_percent_of_their_mean_size": 8.1}}}, {"quantity": "the threshold at 0 K of dissociative ionisation, in eV", "methods_and_checks": ["A threshold is the least energy that an electron has to bring for the parts at rest, with no barrier or resonance calculated, and a negative one means that the step gives out energy. Single points in PySCF, in a triple-zeta basis with diffuse functions (quadruple zeta for CCSD(T)), on ωB97X-D3(BJ) structures, with a shared spin–orbit shift and, unless the value is vertical, zero-point energy. A member may never have been made. Each ion has the lowest form that any start reached. Other isomers weren't searched for, and may lie lower. The check that follows covers only the members that are marked as within it. On 16 measured thresholds of dissociative ionisation (of halomethanes, three hydrides and three carbonyls), ωB97M-V is off by a mean of 0.25 eV (2.1%), which passes the limit of 3% that was set beforehand, as do its trends."], "members": [{"member": "e⁻ + SiI → Si⁺ + I + 2 e⁻", "ωB97M-V": 10.88, "PBE0-D3(BJ)": 11.33, "r²SCAN-D4": 11.43, "B2GP-PLYP-D3(BJ)": 11.02, "CCSD(T)": 11.07}, {"member": "e⁻ + SiFI → SiF⁺ + I + 2 e⁻", "ωB97M-V": 10.24, "PBE0-D3(BJ)": 10.65, "r²SCAN-D4": 10.7, "B2GP-PLYP-D3(BJ)": 10.4, "CCSD(T)": 10.38}, {"member": "e⁻ + SiF2I → SiF2⁺ + I + 2 e⁻", "ωB97M-V": 11.71, "PBE0-D3(BJ)": 12.0, "r²SCAN-D4": 11.97, "B2GP-PLYP-D3(BJ)": 11.83, "CCSD(T)": 11.83}, {"member": "e⁻ + SiF3I → SiF3⁺ + I + 2 e⁻", "ωB97M-V": 12.39, "PBE0-D3(BJ)": 12.58, "r²SCAN-D4": 12.54, "B2GP-PLYP-D3(BJ)": 12.45, "CCSD(T)": 12.44}], "agreement": {"margin": 0.05, "all methods": {"on_each_member's_sign": {"agree": 4, "disagree": 0}, "on_each_pair's_order": {"agree": 6, "disagree": 0}}, "PBE0-D3(BJ) against ωB97M-V": {"on_each_member's_sign": {"agree": 4, "disagree": 0}, "on_each_pair's_order": {"agree": 6, "disagree": 0}, "mean_difference": 0.335, "mean_absolute_difference_as_percent_of_the_mean_size": 3.0, "mean_absolute_difference_in_changes_between_members_as_percent_of_their_mean_size": 12.4}, "r²SCAN-D4 against ωB97M-V": {"on_each_member's_sign": {"agree": 4, "disagree": 0}, "on_each_pair's_order": {"agree": 6, "disagree": 0}, "mean_difference": 0.355, "mean_absolute_difference_as_percent_of_the_mean_size": 3.1, "mean_absolute_difference_in_changes_between_members_as_percent_of_their_mean_size": 19.2}, "B2GP-PLYP-D3(BJ) against ωB97M-V": {"on_each_member's_sign": {"agree": 4, "disagree": 0}, "on_each_pair's_order": {"agree": 6, "disagree": 0}, "mean_difference": 0.12, "mean_absolute_difference_as_percent_of_the_mean_size": 1.1, "mean_absolute_difference_in_changes_between_members_as_percent_of_their_mean_size": 4.4}, "CCSD(T) against ωB97M-V": {"on_each_member's_sign": {"agree": 4, "disagree": 0}, "on_each_pair's_order": {"agree": 6, "disagree": 0}, "mean_difference": 0.125, "mean_absolute_difference_as_percent_of_the_mean_size": 1.1, "mean_absolute_difference_in_changes_between_members_as_percent_of_their_mean_size": 6.0}}}, {"quantity": "the threshold at 0 K of dissociative attachment, with the electron on what remains, in eV", "methods_and_checks": ["A threshold is the least energy that an electron has to bring for the parts at rest, with no barrier or resonance calculated, and a negative one means that the step gives out energy. Single points in PySCF, in a triple-zeta basis with diffuse functions (quadruple zeta for CCSD(T)), on ωB97X-D3(BJ) structures, with a shared spin–orbit shift and, unless the value is vertical, zero-point energy. A member may never have been made. Each ion has the lowest form that any start reached. Other isomers weren't searched for, and may lie lower. Thresholds of attachment aren't checked against measurements."], "members": [{"member": "e⁻ + SiI → Si⁻ + I", "ωB97M-V": 1.71, "PBE0-D3(BJ)": 1.69, "r²SCAN-D4": 1.61, "B2GP-PLYP-D3(BJ)": 1.77, "CCSD(T)": 1.55}, {"member": "e⁻ + SiFI → SiF⁻ + I", "ωB97M-V": 2.33, "PBE0-D3(BJ)": 2.17, "r²SCAN-D4": 2.11, "B2GP-PLYP-D3(BJ)": 2.29, "CCSD(T)": 2.19}, {"member": "e⁻ + SiF2I → SiF2⁻ + I", "ωB97M-V": 0.72, "PBE0-D3(BJ)": 0.94, "r²SCAN-D4": 1.02, "B2GP-PLYP-D3(BJ)": 0.93, "CCSD(T)": 0.81}, {"member": "e⁻ + SiF3I → SiF3⁻ + I", "ωB97M-V": 0.84, "PBE0-D3(BJ)": 1.05, "r²SCAN-D4": 1.14, "B2GP-PLYP-D3(BJ)": 1.03, "CCSD(T)": 0.98}], "agreement": {"margin": 0.05, "all methods": {"on_each_member's_sign": {"agree": 4, "disagree": 0}, "on_each_pair's_order": {"agree": 6, "disagree": 0}}, "PBE0-D3(BJ) against ωB97M-V": {"on_each_member's_sign": {"agree": 4, "disagree": 0}, "on_each_pair's_order": {"agree": 6, "disagree": 0}, "mean_difference": 0.0625, "mean_absolute_difference_as_percent_of_the_mean_size": 10.9, "mean_absolute_difference_in_changes_between_members_as_percent_of_their_mean_size": 24.0}, "r²SCAN-D4 against ωB97M-V": {"on_each_member's_sign": {"agree": 4, "disagree": 0}, "on_each_pair's_order": {"agree": 6, "disagree": 0}, "mean_difference": 0.07, "mean_absolute_difference_as_percent_of_the_mean_size": 16.4, "mean_absolute_difference_in_changes_between_members_as_percent_of_their_mean_size": 34.4}, "B2GP-PLYP-D3(BJ) against ωB97M-V": {"on_each_member's_sign": {"agree": 4, "disagree": 0}, "on_each_pair's_order": {"agree": 6, "disagree": 0}, "mean_difference": 0.105, "mean_absolute_difference_as_percent_of_the_mean_size": 8.9, "mean_absolute_difference_in_changes_between_members_as_percent_of_their_mean_size": 15.4}, "CCSD(T) against ωB97M-V": {"on_each_member's_sign": {"agree": 4, "disagree": 0}, "on_each_pair's_order": {"agree": 6, "disagree": 0}, "mean_difference": -0.0175, "mean_absolute_difference_as_percent_of_the_mean_size": 9.5, "mean_absolute_difference_in_changes_between_members_as_percent_of_their_mean_size": 19.8}}}]}